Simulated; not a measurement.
{"formula": "LaZn4Si3", "space_group": "P4/mmm", "property": "Bader charges", "method": {"name": "r²SCAN, with Bader's analysis of the density", "program": "our DFT code", "known_error": "In our tests on over 100 crystals, our DFT code's and VASP's mean charges of an element differed by 0.01 e in the median, and by about 0.3 e at most, in perchlorates, where our DFT code's match a calculation with all the electrons."}, "notes": ["Sites are numbered by element in the order of the structure's list, and are given only where an element's atoms differ by 0.05 e or more.", "A Bader charge is not an oxidation state: in a salt it's usually smaller, and in an alloy it also counts how the atoms share the space.", "Our own script averages the atoms' charges, and gives any maximum of the density on a bond between two like atoms of a non-metal or metalloid to those atoms.", "Electrons between the atoms, as in an electride, count as an atom's unless the density has a maximum there."], "structure": {"cell": {"a": 4.382, "c": 7.454}, "sites": [["La", "1a", 0, 0, 0], ["Zn", "4i", 0, 0.5, 0.3252], ["Si", "1b", 0, 0, 0.5], ["Si", "2h", 0.5, 0.5, 0.1565]], "relaxed_in": "r²SCAN", "starting_structure": "a calculated one from the Alexandria database"}, "values": {"mean_charges_e": {"La": 1.51, "Zn": 0.11, "Si": -0.65}, "charges_of_unlike_sites_e": {"Si1": -0.58, "Si2": -0.69}, "mean_basin_volumes_Å3": {"La": 21.9, "Zn": 15.2, "Si": 20.1}}, "ground_state": {"method": "r²SCAN", "program": "our DFT code", "energy_above_hull_meV_per_atom": 69, "magnetic_order": "none"}, "run_times": {"this_property": ["Our DFT code, r²SCAN single point with Bader charges (8 atoms, 640 k-points): 19 s on 4 vCPUs (AMD EPYC)."]}}